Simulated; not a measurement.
{"formula": "KCrV2O7", "space_group": "P2/c", "property": "band gap and magnetic moments under pressure", "method": {"name": "r²SCAN+U (U = 1 eV on Cr and 1 eV on V), from cells of slightly less and more volume with the shape and atoms relaxed, at 0 K", "program": "dft", "known_error": "In our tests of r²SCAN on nine mostly stiff crystals without moments, the gap's dE/d ln V was on average 1.0 eV from the measured one and its dE/dP 7 meV per GPa, though a soft crystal's error per GPa can be many times that, and those tests say nothing of a magnet's slopes."}, "notes": ["The remaining notes are on the crystal's structure and ground state.", "In our tests on oxides, the gap in r²SCAN with a U missed measured ones by 0.5 eV on average, and was about as often too wide as too narrow.", "r²SCAN+U can choose the wrong magnetic order, or give one to a crystal that really has none."], "caution": "Some of these results are doubtful; see the notes after them.", "structure": {"cell": {"a": 8.107, "b": 4.846, "c": 6.859, "beta": 101.44}, "sites": [["K", "2e", 0, 0.3966, 0.25], ["Cr", "2b", 0.5, 0.5, 0], ["V", "4g", 0.3237, 0.0023, 0.1225], ["O", "2f", 0.5, 0.7138, 0.25], ["O", "4g", 0.1424, 0.1302, 0.6195], ["O", "4g", 0.2875, 0.3223, 0.0193], ["O", "4g", 0.3842, 0.1594, 0.3869]], "relaxed_in": "r²SCAN+U (U = 1 eV on Cr and 1 eV on V)", "starting_structure": "a calculated one from the Materials Project"}, "values": {"gap_slope_with_pressure_meV_per_GPa": null, "gap_slope_with_log_volume_eV": null, "least_direct_gap_slope_with_log_volume_eV": 0.93, "log_moment_slope_with_log_volume": 0.09, "hydrostatic_bulk_modulus_GPa": 59.4}, "ground_state": {"method": "r²SCAN+U", "program": "dft", "energy_above_hull_meV_per_atom": 2, "band_gap_eV": 1.86, "magnetic_order": "ferromagnetic", "kind_of_order_is_decided_in_this_method": false}, "notes_on_the_results": {"notes": ["With 2% less and more volume (steps of 0.02 in ln V), and the shape and atoms relaxed, in the same magnetic order, the pressure changes by +1.27 and −1.10 GPa, which is a bulk modulus of 59.4 GPa. Each 1% of volume changes a by 0.79%, b by 0.09% and c by 0.11%, and the angles too.", "The r²SCAN+U gap changes by −15 meV when squeezed and by +3 meV when stretched. Those make no single slope, as the top of the valence bands moves to another k-point when stretched. The squeezed side alone gives a dE/d ln V of 0.73 eV and the stretched side 0.16, and neither counts as a result.", "The least direct gap changes by −19 meV when squeezed and by +18 meV when stretched, so its dE/d ln V is 0.93 eV and its dE/dP is −15.7 meV per GPa.", "The integral of the spin density's size, which is 0.30 μB per atom, changes by −0.17% when squeezed and by +0.18% when stretched, so d ln m/d ln V is 0.09. The net moment doesn't change.", "A slope of under 1 eV in the volume is within the method's error, so even its sign is unsure.", "The remaining notes are on the crystal's structure and ground state.", "The magnetic order is undecided, since the lowest states are too close to rank with confidence."]}, "run_times": {"this_property": ["r²SCAN+U relaxation in a fixed cell, 9 runs (22 atoms, 150 k-points, spin-polarised): from 25 s (2 steps) to 64 s (6 steps) on 16 vCPUs (AMD EPYC), summing to 6.5 min.", "r²SCAN+U single point with band energies, 3 runs (22 atoms, 150 k-points, bands at 62 k-points, spin-polarised): 25 to 29 s each on 16 vCPUs (AMD EPYC), summing to 82 s.", "Together these used 2.1 vCPU-hours."]}}